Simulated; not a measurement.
{"title": "BH₃(g) → BH₂* + H*, at an atom of a step's edge and the lower terrace's nearest (bare Si and bare C) on otherwise H-covered 4H-SiC(000-1) with bilayer steps", "sort": "dissociative adsorption", "process": "epitaxy on 4H-SiC from the vapour, or its doping, pretreatment or contamination", "equation": "BH₃(g) → BH₂* + H*", "surface": "H-covered 4H-SiC(000-1) with bilayer steps: the face that ends in C, with a strip of the top bilayer, four zigzag chains wide, that runs along ⟨11-20⟩ and repeats every eight. The slab is two atomic layers thinner between the strips. The site is at the edge that ends in atoms with one dangling bond each. At the other edge, a top atom of Si is bonded to the lower terrace, and one of C bears two H. The terraces are far narrower than an off-axis wafer's, and only one of the polytype's two sorts of bilayer is on top. Each dangling bond bears H, except at the reacting site. The site is an atom of a step's edge and the lower terrace's nearest (Si and C), which are bare. What it costs to uncover a site isn't counted. In the equation, * marks a group on the surface.", "molecules": ["borane"], "series": [{"series": "dissociative adsorption, as the reaction changes (crystal: 4H-SiC; face: (000-1) with bilayer steps; cover of the other sites: H; at an atom of a step's edge and the lower terrace's nearest (bare Si and bare C))", "what_changes": "the reaction", "here": "BH₃(g) → BH₂* + H*"}, {"series": "dissociative adsorption, as the face changes (reaction: BH₃(g) → BH₂* + H*; crystal: 4H-SiC; cover of the other sites: H; site: an atom of a step's edge and the lower terrace's nearest)", "what_changes": "the face", "here": "(000-1) with bilayer steps, at an atom of a step's edge and the lower terrace's nearest (bare Si and bare C)"}, {"series": "dissociative adsorption, as the site changes (reaction: BH₃(g) → BH₂* + H*; crystal: 4H-SiC; face: (000-1) with bilayer steps; cover of the other sites: H)", "what_changes": "the site", "here": "at an atom of a step's edge and the lower terrace's nearest (bare Si and bare C)"}], "method": {"slab": "The slab has 6 atomic layers, and was built at the bulk's r²SCAN+rVV10 lattice constants. Its lowest two layers are held, as is the underside's ending of H. The top's reconstruction and cover were chosen, and weren't tested against others. For this record DFT relaxed all but the 96 held atoms of the slab's 230 (Si₈₀C₈₀H₇₀), in a periodic cell of 12.30 by 21.30 Å at 90° (2.62 nm²) that is 22.5 Å high.", "dft": "Plane-wave PAW DFT in our DFT code, with a cutoff of 510 eV (around which the plane waves fade out), the single k-point (0.25, 0.25), Gaussian smearing of 0.02 eV and a dipole correction. Each gas is one molecule in a box, at the same cutoff. Structures were converged on r²SCAN+rVV10's own forces, to 0.03 eV/Å unless a doubt says otherwise, by our optimiser, in which a learned potential only chooses the next point. Each energy is then a single point with a search for lower electronic states, magnetic ones included. The values in HSE06-D3(BJ), rev-vdW-DF2 and RPBE are such single points on r²SCAN+rVV10's structures, and not those methods' own minima or saddles. RPBE has no dispersion term, so can put a state that dispersion binds, as it does a large adsorbed molecule, far too high.", "search": "Paths were searched with the potential PET-MAD (PET-MAD-S 1.6, learned from r²SCAN without spin), with D3(BJ) added. From 2 choices of reacting atoms it relaxed 240 poses with the bonds half made, tried to climb from 2 of them to saddles, and drove the bonds from 30 other starts, and found 30 paths, repeats included. The choices were of these sorts: BH₂ goes to the Si atom and H to the C atom; BH₂ goes to the C atom and H to the Si atom. DFT puts this surface lowest with opposed spins on its two bare atoms, but the potential knows no spin and searched on the closed shell's structure, so a radical's route could have been missed. One of the lowest paths was then tried in DFT. A path, or another reaction altogether, may exist.", "zero_point_terms": "They are harmonic, from the vibrations of 14 atoms at and around the reacting bonds, with all the others held. Each is for r²SCAN+rVV10's own states, and needn't suit a method whose value is between others."}, "known_errors": ["This sort of step missed our check against measurements. Against 3 measured activation energies of hydrides' and HCl's sticking on Si(001) and Ge(001), with zero-point terms added and the lowest of our mechanisms for each, r²SCAN+rVV10 was off by 0.33 eV on average (98% of their mean size), and too low in each. On the same structures the error was 0.26 eV (77%) in HSE06-D3(BJ), 0.21 eV (62%) in rev-vdW-DF2, 0.19 eV (57%) in RPBE. An apparent activation energy of sticking is only a rough measure of the saddle's energy from the gas.", "In 94 random steps of this kind, a second search with two to four times the tries found a path more than 0.1 eV lower, or one with no barrier, in 6, where barriers averaged 1.0 eV. Six slower ones hadn't ended, and neither search can find a mechanism that wasn't among its routes.", "On our structures, mostly of non-metals, VASP's single points repeated 133 of r²SCAN+rVV10's barriers to 0.008 eV on average (1% of their mean size), and 159 reaction energies to 0.012 eV (1%). A finer k-mesh moved such values by under 0.01 eV on average (under 1%), and by 0.17 eV at most.", "Energies are electronic ones, extrapolated to no smearing, with no zero-point, thermal or entropy terms and no spin–orbit coupling. They hold for this slab and coverage, and the slab's size wasn't varied for this case."], "doubts": ["Some of these results are doubtful; see the notes after them."], "reacting_bonds": {"where_the_product's_search_began": "BH₂ goes to the C atom and H to the Si atom", "bonds_to_form": ["B231–C42", "H232–Si19"], "bonds_to_break": ["B231–H232"]}, "outcome": "No path for this step was found, so the barrier is unknown. One search ended thus: “It reacted in another way first.” The product is the lowest that a separate search with the potential found, relaxed by DFT.", "values": [{"quantity": "barrier", "definition": "No path was found.", "eV": null}, {"quantity": "reaction energy", "definition": "The energy of the surface after the step less that of the reactants apart. It's negative where the step releases energy.", "eV": {"r²SCAN+rVV10": -3.78, "HSE06-D3(BJ)": -4.06, "rev-vdW-DF2": -3.74, "RPBE": -3.06}, "agreement": "The slab's 3 methods with dispersion agree on the sign, and span 0.32 eV, or 8% of r²SCAN+rVV10's value. RPBE, without dispersion, has the same sign as r²SCAN+rVV10.", "zero_point_term_to_add_eV": {"r²SCAN+rVV10": 0.16}}], "states": {"about": "All of these are r²SCAN+rVV10's, unless a key names another method. An atom's number is its place in the cell, and a bonded neighbour is any atom within about 1.3 times the sum of the covalent radii, which at a saddle can be a mere contact. Energies count from the surface before the step, with any arriving gas far away. Stiff vibrations are the harmonic ones above 1300 cm⁻¹, of the atoms around the reacting bonds alone. Atoms' moments are Hirshfeld's. A slab's gap and edges are those of the whole thin slab at its k-points, surface states and underside included, so they aren't the material's own. Those points omit Γ, so they can overstate even the slab's gap, and serve only to compare states. Where a molecule has no bound empty level, its LUMO is a state of its box. The dipole is the whole cell's, and is positive where its positive end is on top.", "in_order": [{"state": "the surface before the step", "is": "a minimum", "stiff_vibrations_per_cm": [3015, 3017], "bonded_neighbours_Å": {"Si19": "C2 1.87, C47 1.87, C3 1.87", "C42": "Si75 1.83, Si74 1.84, Si70 1.84"}, "bader_charges_e": {"Si19": 2.2, "C42": -2.34}, "moments_muB": {"cell": 0.0, "C42": -0.54, "Si19": 0.52}, "gap_eV": {"r²SCAN+rVV10": 0.94, "HSE06-D3(BJ)": 1.42}, "band_edges_from_the_vacuum_eV": {"r²SCAN+rVV10": {"highest_filled": -3.8, "lowest_empty": -2.86}, "HSE06-D3(BJ)": {"highest_filled": -4.03, "lowest_empty": -2.61}}, "dipole_e_Å": 2.48}, {"state": "the arriving gas", "is": "a molecule of BH₃", "lengths_Å": {"B231–H232": 1.19}, "stiff_vibrations_per_cm": [2560, 2691, 2692], "bonded_neighbours_Å": {"B231": "H233 1.19, H234 1.19, H232 1.19", "H232": "B231 1.19"}, "bader_charges_e": {"B231": 1.93, "H232": -0.64}, "homo_lumo_gap_eV": {"r²SCAN+rVV10": 6.27, "HSE06-D3(BJ)": 7.17}}, {"state": "the surface after the step", "is": "a minimum", "energy_eV": -3.78, "lengths_Å": {"B231–C42": 1.54, "H232–Si19": 1.49, "B231–H232": 2.47}, "stiff_vibrations_per_cm": [2174, 2552, 2602, 3009, 3010], "bonded_neighbours_Å": {"Si19": "H232 1.49, C2 1.86, C3 1.87, C47 1.88", "C42": "B231 1.54, Si75 1.88, Si74 1.88, Si70 1.91", "B231": "H233 1.20, H234 1.20, C42 1.54, Si70 2.54", "H232": "Si19 1.49"}, "bader_charges_e": {"Si19": 2.88, "C42": -2.84, "B231": 1.95, "H232": -0.7, "sum over the atoms from the gas": -0.08}, "gap_eV": {"r²SCAN+rVV10": 3.14, "HSE06-D3(BJ)": 3.78}, "band_edges_from_the_vacuum_eV": {"r²SCAN+rVV10": {"highest_filled": -4.61, "lowest_empty": -1.48}, "HSE06-D3(BJ)": {"highest_filled": -5.01, "lowest_empty": -1.24}}, "dipole_e_Å": 2.39, "other_bonds_since_the_reactants": "Si70–B231 formed"}]}, "structures": {"about": "Positions in Å of the reacting groups and the atoms that hold them, with the vacuum along +z. The slab is periodic in its plane, so two bonded atoms may be printed a cell apart. The minima and saddles are r²SCAN+rVV10's.", "the surface before the step": "C2 4.60 9.72 13.12; C3 7.68 9.70 13.12; Si19 6.13 8.87 12.48; C42 4.62 6.23 10.47; C47 6.15 8.89 10.61; Si70 4.61 4.44 10.02; Si74 3.07 7.11 10.01; Si75 6.16 7.11 10.01", "the surface after the step": "C2 4.61 9.76 13.12; C3 7.69 9.75 13.12; Si19 6.15 8.89 12.51; C42 4.61 6.22 10.66; C47 6.15 8.87 10.63; Si70 4.61 4.42 9.99; Si74 3.07 7.09 10.01; Si75 6.15 7.09 10.01; B231 4.62 5.78 12.14; H232 6.13 7.51 13.06; H233 5.63 5.50 12.71; H234 3.61 5.51 12.72"}, "notes_on_the_results": {"doubts": ["One of the potential's lowest adsorbed complexes reacted as DFT relaxed it, by this step or another, so there may be a way with no barrier, or a deeper well before the saddle."]}, "run_times": ["relaxations with the learned potential PET-MAD and D3(BJ) (230 atoms): 41 s on 8 vCPUs (Intel Xeon).", "r²SCAN+rVV10 relaxation in our DFT code, with the learned potential PET-MAD choosing the steps, 6 runs (230 to 234 atoms): 83 to 2,867 s each on 16 vCPUs (AMD EPYC, Intel Xeon).", "r²SCAN+rVV10 single point in our DFT code, with a search for lower electronic states, 6 runs (230 to 234 atoms): 181 to 293 s each on 16 vCPUs (AMD EPYC).", "search for the step's paths with the learned potential PET-MAD and D3(BJ), 2 runs (234 atoms): 3,012 to 4,835 s each on 16 vCPUs (AMD EPYC).", "r²SCAN+rVV10 relaxation of a molecule in our DFT code, with the learned potential PET-MAD choosing the steps (4 atoms): 18 s on 8 vCPUs (AMD EPYC).", "r²SCAN+rVV10 single point of a molecule in our DFT code, with a search for lower electronic states (4 atoms): 20 s on 8 vCPUs (AMD EPYC).", "r²SCAN+rVV10 search for saddles and their ends in our DFT code, with the learned potential PET-MAD choosing the steps, 2 runs (234 atoms): 3,773 to 4,083 s each on 16 vCPUs (AMD EPYC).", "search for the lowest product with the learned potential PET-MAD and D3(BJ) (234 atoms): 836 s on 16 vCPUs (AMD EPYC).", "rev-vdW-DF2 single point of a molecule in our DFT code, with a search for lower electronic states (4 atoms): 9 s on 8 vCPUs (AMD EPYC).", "RPBE single point of a molecule in our DFT code, with a search for lower electronic states (4 atoms): 6 s on 8 vCPUs (AMD EPYC).", "HSE06-D3(BJ) single point of a molecule in our DFT code, with a search for lower electronic states (4 atoms): 12 s on 8 vCPUs (AMD EPYC).", "rev-vdW-DF2 single point in our DFT code, with a search for lower electronic states, 2 runs (230 to 234 atoms): 136 to 213 s each on 16 vCPUs (AMD EPYC).", "RPBE single point in our DFT code, with a search for lower electronic states, 2 runs (230 to 234 atoms): 108 to 167 s each on 16 vCPUs (AMD EPYC).", "HSE06-D3(BJ) single point in our DFT code, with a search for lower electronic states, 2 runs (230 to 234 atoms): 27 to 34 s each on one H200.", "r²SCAN+rVV10 force constants by finite differences in our DFT code, 2 runs (230 to 234 atoms): 1,760 to 3,460 s each on 16 vCPUs (AMD EPYC).", "r²SCAN+rVV10 force constants by finite differences in our DFT code (4 atoms): 39 s on 8 vCPUs (AMD EPYC)."]}